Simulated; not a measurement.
{"formula": "Ba2Pd5Sn4", "space_group": "Fmmm", "property": "orbital make-up of the electronic states", "method": {"name": "r²SCAN, with Löwdin's projections of the states", "program": "our DFT code", "known_error": "In our tests on 61 crystals, our DFT code and VASP agreed within 0.05 eV on a centre and 1 point on a share nine times in ten, but another choice of orbitals often changes a share by 10 to 60% of itself, and typically moves a centre by 0.1 eV, or by 0.3 for an early metal's d and 0.7 for a metal's p."}, "notes": ["Our DFT code projects the states on free atoms' orbitals, made orthogonal by Löwdin's method, and our own script averages over energy, so counts and shares are approximate.", "A shell's centre is the mean energy of the middle 80% of its filled states, over all its element's atoms, and its marks are the means around their 10% and 90% points. Its count includes its share of the bonds, so a formally empty shell has one too.", "Energies are from the Fermi level, and states are counted down to −12 eV, or −17 for Ba 5p, Sn 5s and Sn 5p. A shell may have gaps between its marks, so its centre is a mean and needn't be a level. Weight in a distant band can pull a mark far out, and the centre too.", "Densities of states are of both spins, and are converged to about 5%, except beside narrow peaks and in dips. Those at the Fermi level are averaged over about 0.1 eV, so beside a steep edge they take in its tail.", "The rest of the states lies in shells that aren't named, such as most elements' outer s, or in no orbital, as between the atoms. Most metals' empty p shells aren't projected on, so their neighbours' counts and shares take in part of that weight.", "The empty d shell of Ba is projected on for the shares, and not for the counts.", "The d shell of Ba is wide enough to take in part of the neighbours' states, so its weight at the Fermi level can be too high.", "These states are calculated without spin–orbit coupling, which would split Ba 5p and Sn 5p."], "structure": {"cell": {"a": 6.284, "b": 11.102, "c": 15.504}, "sites": [["Ba", "8i", 0, 0, 0.362], ["Pd", "4a", 0, 0, 0], ["Pd", "8e", 0.25, 0.25, 0], ["Pd", "8f", 0.25, 0.25, 0.25], ["Sn", "16m", 0, 0.1616, 0.1268]], "relaxed_in": "r²SCAN", "starting_structure": "a calculated one from the Alexandria database"}, "values": {"filled_shells": {"Ba 5p": {"electrons_per_atom": 6.0, "centre_eV": -14.03, "lower_mark_eV": -14.1, "upper_mark_eV": -13.7}, "Pd 4d": {"electrons_per_atom": 9.4, "centre_eV": -3.15, "lower_mark_eV": -4.4, "upper_mark_eV": -1.9}, "Sn 5s": {"electrons_per_atom": 1.5, "centre_eV": -7.67, "lower_mark_eV": -9.1, "upper_mark_eV": -2.3}, "Sn 5p": {"electrons_per_atom": 2.9, "centre_eV": -2.91, "lower_mark_eV": -5.5, "upper_mark_eV": -0.5}}, "states_at_the_fermi_level_per_eV_per_atom": 0.59, "mean_states_per_eV_per_atom_in_ranges_from_the_fermi_level": {"−1.5 to 0 eV": 0.45, "−0.3 to 0 eV": 0.46, "0 to 0.3 eV": 0.59, "0 to 1.5 eV": 0.45}, "shares_at_the_fermi_level_percent": {"Sn 5p": 42, "Ba 5d": 22, "Pd 4d": 21, "Sn 5s": 4, "the rest": 11}, "states_at_the_fermi_level_per_eV_per_atom_of_its_element": {"Ba 5d": 0.71, "Pd 4d": 0.27, "Sn 5s": 0.067, "Sn 5p": 0.69}}, "ground_state": {"method": "r²SCAN", "program": "our DFT code", "energy_above_hull_meV_per_atom": 51, "magnetic_order": "none"}, "notes_on_the_results": {"notes": ["Within 1.5 eV of the Fermi level the density of states, per eV and atom and averaged over about 0.1 eV, is highest (0.66) at −0.85 eV. Within 1.5 eV of the Fermi level it is lowest (0.26) at −1.15 eV.", "The remaining notes are on the crystal's structure and ground state.", "Another structure of this formula, one built by analogy with a form of Ba₂Pd₅Ge₄, in space group Cmce, lies 41 meV per atom below the crystal."]}, "run_times": {"this_property": ["Our DFT code, r²SCAN single point with density of states, 2 runs (11 atoms, 7×7×7 k-mesh, 13×13×13 k-mesh for the density of states): 66 to 86 s each on 16 vCPUs (Intel Xeon).", "Of these, the runs added for the analysis of the shells (methods run: r²SCAN) used 18 vCPU-minutes.", "Of these, the runs added for the analysis of the Fermi level (methods run: r²SCAN) used 23 vCPU-minutes.", "A calculation may also rest on runs that weren't added for it."]}}